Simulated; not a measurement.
{"formula": "Hf3RuAl3Si2", "space_group": "P-62m", "property": "Bader charges", "method": {"name": "r²SCAN, with Bader's analysis of the density", "program": "our DFT code", "known_error": "In our tests on over 100 crystals, our DFT code's and VASP's mean charges of an element differed by 0.01 e in the median, and by about 0.3 e at most, in perchlorates, where our DFT code's match a calculation with all the electrons."}, "notes": ["A Bader charge is not an oxidation state: in a salt it's usually smaller, and in an alloy it also counts how the atoms share the space.", "Our own script averages the atoms' charges, and gives any maximum of the density on a bond between two like atoms of a non-metal or metalloid to those atoms.", "Electrons between the atoms, as in an electride, count as an atom's unless the density has a maximum there.", "The values leave out spin–orbit coupling."], "caution": "The crystal's structure or ground state is in some doubt; see the notes after the results.", "values": {"mean_charges_e": {"Hf": 1.43, "Ru": -3.92, "Al": 1.58, "Si": -2.56}, "mean_basin_volumes_Å3": {"Hf": 14.7, "Ru": 30.6, "Al": 7.7, "Si": 25.2}}, "structure": {"cell": {"a": 6.536, "c": 4.002}, "sites": [["Hf", "3f", 0.4237, 0, 0], ["Ru", "1a", 0, 0, 0], ["Al", "3g", 0.761, 0, 0.5], ["Si", "2d", "1/3", "2/3", 0.5]], "relaxed_in": "r²SCAN", "starting_structure": "a calculated one from the Alexandria database"}, "ground_state": {"method": "r²SCAN", "program": "our DFT code", "energy_above_hull_meV_per_atom": 76, "magnetic_order": "ferromagnetic", "kind_of_order_is_decided_in_this_method": false}, "notes_on_the_results": {"notes": ["The remaining notes are on the crystal's structure and ground state.", "The magnetic order is undecided, since the lowest states are too close to rank with confidence. DFT often gives a metal weak moments that the real one lacks, so this one's may not be real.", "The moments vanish in a run with spin–orbit coupling, so the magnetic order that is given may exist only without it."]}, "run_times": {"this_property": ["Our DFT code, r²SCAN single point with Bader charges (9 atoms, 768 k-points, spin-polarised): 1.9 min on 4 vCPUs (AMD EPYC)."]}}